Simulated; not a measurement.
{"formula": "NaH3Se2O6", "space_group": "P2_1/c", "property": "surface energy and band edges", "of": {"face": "(1 0 -1)", "termination": "H (out of HO), with O at 0.57 Å, O (out of HO) at 1.55 Å, O at 1.98 Å, NaHSe2 at 2.25 Å, O at 2.52 Å and HO at 2.93 Å beneath it as cut"}, "method": {"name": "r²SCAN on a slab, with HSE06 for the band edges that are marked so", "program": "dft", "known_error": "In our tests on ten faces, ionisation energies were on average 0.4 eV off in HSE06 and 0.8 in r²SCAN, and up to 1.1 and 1.7 too low (MgO), and seven faces' affinities 0.3 and 0.4 eV off on average, and up to 0.9 and 1.2; the surface energy is untested."}, "notes": ["The band edges are the crystal's own, and leave out the face's states in the gap.", "The cut isn't flat, but goes round some atoms.", "The slab is bare and stoichiometric. A learned potential (PET-OMat) chose its cut and starting positions, from which r²SCAN relaxed it, with its middle held. A reconstruction may have been missed.", "The remaining notes are on the crystal's structure and ground state.", "The gap in r²SCAN is typically 20 to 30% too narrow, by our tests."], "caution": "Some of these results are doubtful; see the notes after them.", "structure": {"cell": {"a": 5.804, "b": 4.853, "c": 11.564, "beta": 118.19}, "sites": [["Na", "2a", 0, 0, 0], ["H", "2b", 0.5, 0, 0], ["H", "4e", 0.2774, 0.0424, 0.6653], ["Se", "4e", 0.3274, 0.6195, 0.832], ["O", "4e", 0.1463, 0.7089, 0.1936], ["O", "4e", 0.332, 0.6741, 0.4531], ["O", "4e", 0.3519, 0.2099, 0.6415]], "relaxed_in": "r²SCAN", "starting_structure": "a calculated one from the Materials Cloud three-dimensional crystals database, as copied in the data set Massive Atomic Diversity", "slab": {"atoms": 72, "thickness_A": 17.4, "surface_cell": {"a": 4.85, "b": 10.2, "gamma": 90.0}}}, "values": {"surface_energy_J_per_m2": 0.26, "ionisation_energy_eV": 7.35, "electron_affinity_eV": 2.59, "ionisation_energy_hse06_eV": 8.04, "electron_affinity_hse06_eV": 2.23, "gap_at_face_eV": 4.65, "filled_surface_states_above_valence_top_eV": 0.1, "tensile_surface_stress_averaged_over_directions_N_per_m": 0.1, "outer_atoms_move_out_from_slab_middle_A": {"H": -0.51}}, "ground_state": {"method": "r²SCAN", "program": "dft", "energy_above_hull_meV_per_atom": 0, "magnetic_order": "none"}, "notes_on_the_results": {"notes": ["Relaxing moves H atoms by up to 1.4 Å, so the values are of a face that has rearranged, and may no longer end as it was cut.", "The cut breaks 8.1 Na–O (2.38 to 2.39 Å) bonds per nm², besides 4.0 H–O (1.55 Å) contacts, for the two new faces together."]}, "run_times": {"this_property": ["The learned potential PET-OMat, first guess at the structure, which DFT may not use (24 atoms): 14 s on 4 vCPUs (AMD EPYC).", "The learned potential PET-OMat, screening and relaxations of candidate slabs, 3 runs (at most 128 atoms): from 2.7 min (1 face) to 19 min (15 faces) on 16 vCPUs (AMD EPYC), summing to 24 min.", "r²SCAN relaxation in a fixed cell, 6 runs (cell with vacuum): from 30 s (48 atoms, 8 k-points, 7 steps) to 85 s (120 atoms, 6 k-points, 10 steps) on 16 vCPUs (AMD EPYC), summing to 5.3 min.", "r²SCAN single point, 7 runs (cell with vacuum): from 13 s (48 atoms, 10 k-points) to 51 s (120 atoms, 8 k-points) on 16 vCPUs (AMD EPYC), summing to 2.9 min.", "r²SCAN single point, 5 runs: from 12 s (24 atoms, 50 k-points) to 38 s (48 atoms, 6 k-points, cell with vacuum) on 4 vCPUs (AMD EPYC), summing to 1.8 min.", "r²SCAN single point with band energies, 3 runs (cell with vacuum): from 55 s (72 atoms, 10 k-points, bands at 18 k-points) to 1.9 min (120 atoms, 8 k-points, bands at 22 k-points) on 16 vCPUs, summing to 4.0 min.", "r²SCAN single point with band energies, 2 runs (24 atoms, bands at 1 k-point): 8 s (16 k-points) and 10 s (24 k-points) on 4 vCPUs (AMD EPYC).", "HSE06 single point with band energies (24 atoms, 16 k-points, bands at 3 k-points): 15 s on 16 vCPUs (AMD EPYC).", "HSE06 single point, 3 runs (cell with vacuum): from 61 s (48 atoms, 6 k-points) to 2.0 min (72 atoms, 6 k-points) on 16 vCPUs (AMD EPYC), summing to 4.2 min.", "Together these used 11 vCPU-hours.", "These runs were for 3 cuts of its faces together."]}}